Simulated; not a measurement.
{"formula": "Pb2EuS3", "space_group": "P-3m1", "property": "relaxed structure and formation energy", "method": {"name": "r²SCAN+rVV10", "program": "dft"}, "notes": ["A learned potential took the relaxation's first steps, and DFT finished it. No distortion of lower symmetry was looked for, except any that an order of spins or orbitals brings, so the crystal may be unstable against one.", "The hull is built from a list of measured and predicted phases of these elements, in the same method. Most of those were relaxed by a learned potential and then loosely by DFT, which in a few left the potential's cell as it was.", "Without spin–orbit coupling, which lowers free atoms of Tl, Pb, Bi and Po, the cohesive energy is too high.", "A label such as S1 counts that element's sites, in the structure's order.", "Our list of phases has no other structure of this formula, so none was compared.", "r²SCAN can make the volume of a compound of divalent Eu 5% too small."], "caution": "Some of these results are doubtful; see the notes after them.", "structure": {"cell": {"a": 4.191, "c": 10.284}, "sites": [["Pb", "2d", "1/3", "2/3", 0.3322], ["Eu", "1a", 0, 0, 0], ["S", "1b", 0, 0, 0.5], ["S", "2d", "1/3", "2/3", 0.8407]], "relaxed_in": "r²SCAN+rVV10", "before_relaxation": {"source": "a calculated one from the Open Quantum Materials Database", "space_group": "P-3m1", "cell": {"a": 4.217, "c": 10.339}, "sites": [["Pb", "2d", "1/3", "2/3", 0.3315], ["Eu", "1a", 0, 0, 0], ["S", "1b", 0, 0, 0.5], ["S", "2d", "1/3", "2/3", 0.8412]]}}, "values": {"formation_energy_eV_per_atom": -1.264, "energy_above_hull_meV_per_atom": 15, "cohesive_energy_eV_per_atom": 4.24, "band_gap_eV": 0.0, "states_at_fermi_level_per_eV_per_atom": 0.06, "unenhanced_sommerfeld_coefficient_mJ_per_K2_per_mol_of_atoms": 0.14, "density_g_per_cm3": 7.03, "volume_Å3_per_atom": 26.07, "magnetic_order": "ferromagnetic", "kind_of_order_is_decided_in_this_method": false, "net_moment_μB_per_formula_unit": 7.0, "formation_energy_with_spin_orbit_eV_per_atom": -1.185, "band_gap_with_spin_orbit_eV": 0.0, "states_at_fermi_level_with_spin_orbit_per_eV_per_atom": null, "dimensions_of_bonding": 3, "is_polar": false, "nearest_neighbours_Å": {"Eu–S": 2.92, "Pb–S": 2.97}, "neighbours": {"Pb": "6 S (3 at 2.97 and 3 at 3.00 Å) [PbS₆ octahedron]", "Eu": "6 S at 2.92 Å [EuS₆ octahedron]", "S1": "6 Pb at 2.97 Å", "S2": "3 Eu at 2.92 Å and 3 Pb at 3.00 Å"}, "lowest_mixture_of_other_formulas": [{"formula": "PbS", "space_group": "Fm-3m", "share_of_atoms": 0.667, "formation_energy_eV_per_atom": -0.671, "structure_is_from": "the Materials Project"}, {"formula": "EuS", "space_group": "Fm-3m", "share_of_atoms": 0.333, "formation_energy_eV_per_atom": -2.493, "structure_is_from": "the Materials Project"}], "energy_above_that_mixture_meV_per_atom": 15}, "notes_on_the_results": {"notes": ["The values with spin–orbit coupling rest on a further run, with no atom moved and the spins started along c. All the others leave it out. In our tests on four compounds of Pb, formation energies lay 0.12 eV per atom below measured enthalpies on average without the coupling, and 0.03 below with it. The states vary steeply with energy near the Fermi level, so their average can be far from the density at that level itself.", "The states at the Fermi level are averaged over about 0.1 eV. Its bands overlap so little that this average may be what gives it most of them, so they and the Sommerfeld coefficient are only rough.", "Another state ties with parallel spins, which are shown by convention.", "Through its 6 S, Pb shares edges with 9 Pb and 3 Eu, and corners with 3 Pb (Pb–S–Pb 180°) and 3 Eu. Through its 6 S, Eu shares edges with 6 Pb and 6 Eu, and corners with 6 Pb.", "The formation energy is relative to fcc Pb, distorted bcc Eu (antiferromagnetic in r²SCAN+rVV10) and orthorhombic S₈.", "The relaxed crystal is itself among the listed phases, one from OQMD.", "The magnetic order is undecided, since the lowest states are too close to rank with confidence.", "Any gap is under 0.05 eV, as the valence and conduction bands touch or nearly do. r²SCAN puts europium's filled 4f states too high, which often closes a gap, and then makes its magnetic order unreliable. In that functional the crystal's electrons nearly fill whole bands, so the real one may well be a semiconductor.", "With spin–orbit coupling any gap is at most 0.03 eV.", "r²SCAN+rVV10 can choose the wrong magnetic order in a metal."], "on_the_method": {"known_error": "On compounds with a large volume per atom in our tests, it missed measured formation enthalpies by 0.06 eV per atom and volumes by 1.7% on average. Its competing phases and elements may have used any of our builds. Put on one zero, their energies agreed within 0.13 meV per atom in nine of ten, but about one magnetic run in fifty ended in another state."}}, "run_times": {"relaxation_and_ground_state": ["The learned potential PET-OMat, first guess at the structure, which DFT may not use (6 atoms): 10 s on 4 vCPUs (AMD EPYC).", "r²SCAN+rVV10 single point, 5 runs (6 atoms, spin-polarised): from 8 s (72 k-points) to 21 s (400 k-points, light settings) on 4 vCPUs (Intel Xeon), summing to 67 s.", "r²SCAN+rVV10 single point, 6 runs (spin-polarised, light settings): from 6 s (12 atoms, 144 k-points) to 21 s (24 atoms, 100 k-points) on 16 vCPUs, summing to 75 s.", "r²SCAN+rVV10 relaxation, 3 runs (spin-polarised): from 7 s (6 atoms, 243 k-points, 5 steps) to 33 s (24 atoms, 144 k-points, 2 steps) on 16 vCPUs, summing to 59 s.", "r²SCAN+rVV10 single point with band energies, 3 runs (6 atoms, 576 k-points, spin-polarised): from 6 s (bands at 7 k-points) to 26 s (bands at 449 k-points) on 16 vCPUs (Intel Xeon), summing to 43 s.", "r²SCAN+rVV10 single point with density of states (6 atoms, 144 k-points, 1,152-point k-mesh for the density of states, spin-polarised): 15 s on 16 vCPUs (Intel Xeon).", "r²SCAN+rVV10+SOC single point with density of states (6 atoms, 144 k-points, 1,152-point k-mesh for the density of states): 1.8 min on 16 vCPUs (Intel Xeon).", "r²SCAN+rVV10+SOC single point with band energies (6 atoms, 144 k-points, bands at 13 k-points): 11 s on 16 vCPUs (Intel Xeon).", "Together these used 87 vCPU-minutes."]}}